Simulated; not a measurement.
{"material": "amorphous Al₅₇Si₂₆B₁₇ oxide", "family": "silicate glasses and oxynitrides", "design": {"base": "Al", "second": "B", "second_percent": 17, "third": "Si", "third_percent": 26, "fourth": null, "fourth_percent": 0, "nitrogen": 0}, "nominal_atomic_percent": {"Al": 21.67, "B": 6.46, "O": 61.98, "Si": 9.89}, "method": "One cell of this glass, which learned potentials quenched from the melt and DFT then relaxed. One cell's values scatter about the glass's. Springs kept the hot anions from pairing. So fast a quench leaves more disorder than a real glass has, and the composition may really crystallise or unmix. VASP then calculated the cells in r²SCAN+rVV10 at one k-point, without spin. A cell counts as relaxed if no force is over 0.15 eV/Å. A learned potential proposes how the ions follow a strain or a field, and directions in which it slides are pinned. That can leave one cell's modulus a fifth too high. The moduli are Voigt's averages, an upper bound. Neighbours are counted within 1.32 times the cation's usual distance to its three nearest anions, and their means are over the cations. The mean bond length averages each kind of bond's median. The formation energy is from the elements' crystals and molecules, whose runs had their own cutoff and k-meshes, with no correction. The electrons' responses are plain r²SCAN's. The spectrum is of independent electrons on a finer mesh, with the empty bands raised by HSE06's shift. Tauc's line is fitted where α is 30,000 to 200,000 per cm, and no gap is given where it ends well below the cells' lowest transitions. The index is at 633 nm, from ε∞ in a finite field, with that spectrum's dispersion.", "check_against_measurements": {"summary": "Against measurements on dense films and bulk glasses of oxides and oxynitrides, this method's mean error, and its root-mean-square error in a change, were: density 1% low and 5% (45 cases); Young's modulus 18% low and 21% (29 cases); index 1% high and 3% (34 cases); dielectric constant κ 3% low and 37% (76 cases); Tauc gap 13% low and 23% (31 cases, and 1 with no value). Over amorphous materials of all sorts, they were 1% high and 2% for 50 bond lengths, and 1% high and 13% for 53 coordination numbers. No formation energy or thermal conductivity was compared.", "properties": {"density": {"bar": "met", "least_change_taken_as_resolved": "12%"}, "Young's modulus": {"bar": "missed, with an error in a change of 21% (23% among films), against a bar of 11% and 64% for predicting no change", "least_change_taken_as_resolved": "26%"}, "refractive index": {"bar": "missed, with an error in a change of 4.1% among films, against a bar of 3.5% and 19% for predicting no change", "least_change_taken_as_resolved": "7%"}, "dielectric constant κ": {"bar": "missed, with an error in a change of 37% (45% among films), against a bar of 15% and 90% for predicting no change", "least_change_taken_as_resolved": "57%"}, "Tauc gap": {"bar": "missed, with an error in a change of 23%, against a bar of 9% and 39% for predicting no change", "least_change_taken_as_resolved": "26%"}, "mean bond length": {"bar": "missed, with an error in a change of 2.7% among films, against a bar of 2% and 22% for predicting no change", "least_change_taken_as_resolved": "4%"}, "mean coordination number": {"bar": "missed, with an error in a change of 13% (15% among films), against a bar of 10% and 69% for predicting no change", "least_change_taken_as_resolved": "17%"}}}, "atoms_in_the_cell": {"Al": 21, "B": 7, "O": 62, "Si": 10}, "density_g_per_cm3": 2.567, "youngs_modulus_gpa": 89.86, "mean_coordination": 4.053, "mean_bond_length_angstrom": 1.697, "formation_energy_ev_per_atom": -2.968, "bulk_modulus_gpa": 57.395, "shear_modulus_gpa": 36.261, "failures": [], "structure_from_the_learned_potential": {"cubic_cell_side_angstrom": 10.769, "positions_angstrom": {"Al": [[8.407, 1.406, 7.838], [0.265, 7.293, 4.693], [2.354, 7.812, 10.105], [6.562, 9.965, 2.83], [0.813, 1.069, 7.969], [9.513, 0.611, 10.124], [7.094, 8.174, 5.45], [2.732, 6.297, 5.62], [8.621, 5.755, 4.814], [10.703, 5.458, 9.128], [2.206, 3.021, 2.492], [2.545, 6.127, 2.953], [5.081, 5.961, 10.44], [4.218, 2.681, 0.396], [1.228, 8.772, 7.148], [7.476, 5.337, 7.83], [8.615, 3.758, 9.763], [6.504, 6.67, 2.683], [3.912, 2.986, 6.078], [2.924, 0.063, 2.44], [0.918, 2.554, 10.542]], "B": [[9.515, 6.154, 2.276], [7.527, 5.503, 0.868], [4.654, 4.45, 2.016], [8.51, 9.548, 0.987], [9.426, 8.075, 6.732], [2.805, 0.253, 6.451], [0.722, 6.52, 0.804]], "O": [[0.934, 5.339, 7.722], [5.012, 2.941, 2.056], [5.204, 2.284, 9.854], [9.861, 6.414, 3.528], [3.168, 4.503, 2.657], [10.496, 1.446, 0.636], [1.231, 0.058, 2.273], [1.758, 6.867, 1.581], [3.208, 1.683, 3.208], [5.661, 8.311, 2.713], [7.296, 10.062, 1.279], [3.888, 10.503, 9.163], [5.768, 5.858, 8.806], [8.937, 5.439, 8.941], [2.614, 4.296, 6.021], [1.498, 10.596, 6.909], [9.579, 0.445, 3.048], [5.435, 5.316, 2.695], [1.644, 1.055, 9.637], [9.122, 9.808, 10.585], [1.462, 5.966, 4.293], [4.988, 2.872, 4.715], [3.84, 7.097, 10.391], [1.659, 7.755, 5.836], [7.291, 6.805, 4.292], [5.617, 0.609, 3.205], [10.618, 3.846, 9.987], [3.484, 9.541, 3.415], [3.562, 0.665, 0.807], [8.157, 6.016, 2.029], [9.983, 0.528, 8.371], [2.37, 2.941, 0.681], [2.973, 1.488, 6.062], [0.566, 2.583, 2.772], [7.165, 3.7, 8.546], [8.298, 8.772, 6.576], [9.676, 6.944, 5.882], [2.509, 8.46, 8.362], [2.077, 9.4, 0.013], [10.403, 8.418, 7.622], [8.584, 1.999, 9.604], [6.52, 6.404, 0.624], [7.815, 9.529, 4.045], [4.006, 6.461, 6.786], [5.427, 8.677, 5.204], [6.733, 6.719, 6.812], [7.829, 4.317, 0.417], [3.748, 10.053, 6.619], [5.2, 8.396, 8.136], [1.179, 2.72, 7.742], [8.931, 2.103, 6.348], [10.524, 8.945, 4.263], [10.3, 5.992, 1.174], [10.765, 3.841, 5.716], [4.5, 4.532, 0.551], [0.882, 6.676, 10.178], [3.696, 6.987, 4.031], [4.842, 3.21, 7.475], [9.227, 8.833, 1.958], [8.723, 4.044, 4.173], [6.685, 1.231, 7.865], [8.353, 4.751, 6.395]], "Si": [[5.306, 6.865, 7.583], [2.781, 10.752, 10.318], [4.861, 1.993, 3.418], [5.927, 2.544, 8.44], [1.162, 4.029, 6.799], [9.162, 3.502, 5.62], [9.357, 9.606, 3.413], [4.493, 8.421, 3.931], [3.927, 9.335, 8.059], [0.058, 1.128, 2.277]]}}, "structure_relaxed_by_dft": {"cubic_cell_side_angstrom": 10.74, "positions_angstrom": {"Al": [[8.377, 1.382, 7.796], [0.264, 7.274, 4.691], [2.348, 7.795, 10.064], [6.535, 9.932, 2.822], [0.81, 1.063, 7.941], [9.485, 0.588, 10.083], [7.092, 8.175, 5.434], [2.724, 6.275, 5.624], [8.594, 5.748, 4.8], [10.668, 5.462, 9.104], [2.189, 3.01, 2.486], [2.538, 6.106, 2.961], [5.073, 5.947, 10.407], [4.214, 2.665, 0.397], [1.229, 8.754, 7.137], [7.459, 5.321, 7.801], [8.595, 3.738, 9.722], [6.483, 6.658, 2.673], [3.9, 2.988, 6.058], [2.908, 0.064, 2.449], [0.911, 2.551, 10.501]], "B": [[9.491, 6.134, 2.278], [7.501, 5.487, 0.862], [4.636, 4.44, 2.016], [8.494, 9.492, 0.971], [9.396, 8.071, 6.741], [2.802, 0.261, 6.415], [0.731, 6.507, 0.808]], "O": [[0.93, 5.337, 7.698], [4.997, 2.929, 2.051], [5.212, 2.252, 9.841], [9.838, 6.404, 3.53], [3.151, 4.485, 2.653], [10.461, 1.435, 0.62], [1.218, 0.068, 2.271], [1.767, 6.851, 1.587], [3.193, 1.683, 3.21], [5.63, 8.292, 2.71], [7.282, 10.007, 1.281], [3.884, 10.487, 9.147], [5.78, 5.842, 8.78], [8.911, 5.431, 8.906], [2.614, 4.296, 6.009], [1.494, 10.563, 6.879], [9.531, 0.444, 3.036], [5.415, 5.307, 2.703], [1.634, 1.043, 9.608], [9.095, 9.749, 10.529], [1.451, 5.943, 4.296], [4.986, 2.885, 4.706], [3.836, 7.082, 10.333], [1.654, 7.731, 5.836], [7.268, 6.8, 4.277], [5.603, 0.601, 3.214], [10.577, 3.844, 9.952], [3.454, 9.518, 3.437], [3.554, 0.659, 0.824], [8.135, 5.984, 2.033], [9.952, 0.511, 8.326], [2.363, 2.922, 0.676], [2.959, 1.497, 6.019], [0.543, 2.591, 2.767], [7.152, 3.672, 8.494], [8.276, 8.788, 6.578], [9.632, 6.944, 5.873], [2.515, 8.449, 8.336], [2.062, 9.368, 0.017], [10.385, 8.381, 7.636], [8.557, 1.977, 9.565], [6.495, 6.406, 0.638], [7.794, 9.481, 4.031], [4.004, 6.447, 6.779], [5.42, 8.664, 5.204], [6.736, 6.715, 6.787], [7.78, 4.307, 0.387], [3.754, 10.039, 6.597], [5.212, 8.392, 8.115], [1.184, 2.716, 7.739], [8.891, 2.089, 6.308], [10.506, 8.93, 4.273], [10.278, 5.978, 1.174], [0.005, 3.816, 5.699], [4.491, 4.522, 0.544], [0.885, 6.666, 10.148], [3.685, 6.964, 4.044], [4.802, 3.193, 7.475], [9.231, 8.791, 1.951], [8.711, 4.044, 4.136], [6.654, 1.202, 7.819], [8.336, 4.741, 6.361]], "Si": [[5.31, 6.859, 7.564], [2.77, 10.723, 10.299], [4.848, 1.989, 3.417], [5.909, 2.52, 8.415], [1.163, 4.021, 6.787], [9.14, 3.488, 5.584], [9.339, 9.573, 3.403], [4.474, 8.4, 3.943], [3.933, 9.325, 8.039], [0.039, 1.134, 2.265]]}}, "run_times": ["melt and quench on the learned potential PET-MAD-S 1.6 (with VASP's single points, to correct its pressure), 4 runs (97 to 100 atoms): 5,065 to 5,860 s each on 4 vCPUs (AMD EPYC).", "r²SCAN+rVV10 relaxation in VASP, 6 runs (97 to 100 atoms): 258 to 508 s each on 16 vCPUs (AMD EPYC, Intel Xeon).", "r²SCAN response to a field in VASP, 4 runs (97 to 100 atoms): 470 to 639 s each on 16 vCPUs (AMD EPYC, Intel Xeon).", "r²SCAN+rVV10 force constants in VASP, 4 runs (97 to 100 atoms): 321 to 713 s each on 16 vCPUs (AMD EPYC, Intel Xeon).", "r²SCAN+rVV10 elastic constants in VASP, 6 runs (97 to 100 atoms): 513 to 1,744 s each on 16 vCPUs (AMD EPYC, Intel Xeon).", "HSE06 levels in VASP, 4 runs (97 to 100 atoms): 80 to 131 s each on 16 vCPUs (Intel Xeon).", "r²SCAN optical spectrum in VASP, 4 runs (97 to 100 atoms): 368 to 590 s each on 16 vCPUs (AMD EPYC).", "melt and quench on the learned potential PET-MAD-S 1.6, 2 runs (100 atoms): 4,096 to 7,008 s each on 4 vCPUs (AMD EPYC)."]}